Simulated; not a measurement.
{"formula": "PbMn2SnO6", "space_group": "R3", "property": "effective masses", "method": {"name": "r²SCAN+U without spin–orbit coupling or phonons, as the bare bands' conductivity masses, averaged over each edge's carriers at 300 K", "program": "The DFT code and BoltzTraP2 26.3.1", "known_error": "We have no test on magnets, whose masses depend strongly on the functional and the U."}, "notes": ["A carrier's mass is the harmonic mean over directions.", "The distance to the next band is the least at one k-point, among the states within 0.1 eV of the edge.", "A density-of-states mass is that of one band with both spins which would hold as many carriers.", "The moments are held in their order, which a real crystal may have lost at 300 K. Another order, even of nearly the same energy, can halve or double a heavy mass.", "These masses can depend strongly on the U, and with the same U two codes differed by a quarter in one of our tests. Real carriers in such a crystal may hop as small polarons, which are left out.", "Coordinates of k are in the reciprocal axes of the conventional cell.", "The remaining notes are on the crystal's structure and ground state.", "In our tests on oxides of divalent Mn or Ni, the gap in r²SCAN with a U was mostly too narrow, by up to 1.8 eV.", "r²SCAN+U can choose the wrong magnetic order, or give one to a crystal that really has none."], "caution": "Some of these results are doubtful; see the notes after them.", "values": {"electron_mass_mₑ": 1.3, "electron_masses_by_direction_mₑ": {"in the ab plane": 1.2, "along c": 1.4}, "electron_density_of_states_mass_mₑ": 1.8, "effective_density_of_conduction_states_at_300_K_per_cm3": 5.9e+19, "conduction_bottom_at": "zone-boundary point k = (0, 0.5, 1)", "distance_to_the_next_conduction_band_of_its_spin_eV": 0.91, "distance_to_the_conduction_bottom_of_the_other_spin_eV": 1.21, "hole_mass_mₑ": 2.6, "hole_masses_by_direction_mₑ": {"in the ab plane": 2.5, "along c": 2.7}, "hole_density_of_states_mass_mₑ": 3.9, "effective_density_of_valence_states_at_300_K_per_cm3": 1.9e+20, "valence_top_at": "zone-boundary point k = (0.5, 0, 0.5)", "distance_to_the_next_valence_band_of_its_spin_eV": 0.11, "distance_to_the_valence_top_of_the_other_spin_eV": 0.27}, "structure": {"cell": {"a": 5.351, "c": 14.801}, "sites": [["Pb", "3a", 0, 0, 0], ["Mn", "3a", 0, 0, 0.2211], ["Mn", "3a", 0, 0, 0.7365], ["Sn", "3a", 0, 0, 0.5291], ["O", "9b", 0.0342, 0.6767, 0.8071], ["O", "9b", 0.1058, 0.3356, 0.2912]], "relaxed_in": "r²SCAN+U (U = 1.7 eV on Mn)", "starting_structure": "a calculated one from the Alexandria database"}, "ground_state": {"method": "r²SCAN+U", "program": "dft", "energy_above_hull_meV_per_atom": 106, "magnetic_order": "ferromagnetic"}, "notes_on_the_results": {"notes": ["The gap of these bands, 0.78 eV, is well under HSE06's, 1.57, but HSE06 can overstate the gaps of such compounds, so either may be the nearer."]}, "run_times": {"this_property": ["r²SCAN+U single point with band energies, 5 runs (10 atoms, 400 k-points, spin-polarised): from 18 s (bands at 78 k-points) to 47 s (bands at 320 k-points) on 16 vCPUs, summing to 3.1 min.", "BoltzTraP2, band interpolation and Boltzmann transport (10 atoms, 5 bands, 602 irreducible k-points): 8 s on 4 vCPUs (AMD EPYC).", "Together these used 51 vCPU-minutes."]}}